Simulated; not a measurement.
{"formula": "C13H12Cl2FeN3O3", "space_group": "P-1", "property": "electric field gradients and quadrupole couplings", "method": {"name": "r²SCAN+rVV10", "program": "dft", "known_error": "In our tests on 74 crystals, none a known magnet or with a U, 83 quadrupole couplings lay typically 10% from the measured ones, but small ones can be far off, and in four salts with nearly degenerate d orbitals Fe's Mössbauer splittings were mostly 1.6 to 3 times too large."}, "notes": ["The gradients are for atoms at rest. Vzz is the tensor's principal value of largest size. A coupling is the size of eQVzz/h, for the isotope's tabulated quadrupole moment Q (Stone, IAEA, INDC(NDS)-0833, 2021). A site's number counts its element's sites in the structure's order.", "The gradients are those of the magnetic state, whose order, uneven filling of the orbitals or slight distortion can give a site a gradient or an asymmetry that the structure's symmetry forbids. Where it makes a site's atoms differ, the largest is given. An NQR line leaves out the hyperfine field of that order, which would split it.", "Our tests had no ²H, and no ¹⁴N in a molecule. Where water or a CH₃, NH₃ or NH₄ group turns, a measured coupling is an average, and can be far smaller.", "The remaining notes are on the crystal's structure and ground state.", "Without a U, the gap in r²SCAN+rVV10 of a compound with moments on an open d shell can be several times too narrow.", "r²SCAN+rVV10 can choose the wrong magnetic order, or give one to a crystal that really has none."], "caution": "Some of these results are doubtful; see the notes after them.", "structure": {"cell": {"a": 8.276, "b": 8.377, "c": 11.613, "alpha": 101.52, "beta": 96.61, "gamma": 111.78}, "sites": [["N", "2i", 0.1258, 0.027, 0.3088], ["N", "2i", 0.2702, 0.8347, 0.3967], ["N", "2i", 0.2825, 0.6155, 0.207], ["H", "2i", 0.0017, 0.069, 0.1604], ["H", "2i", 0.0494, 0.6775, 0.7204], ["H", "2i", 0.0592, 0.4161, 0.5048], ["H", "2i", 0.2058, 0.2489, 0.5977], ["H", "2i", 0.2173, 0.5216, 0.0221], ["H", "2i", 0.3554, 0.304, 0.0182], ["H", "2i", 0.3758, 0.1186, 0.8213], ["H", "2i", 0.3432, 0.912, 0.8553], ["H", "2i", 0.5218, 0.0254, 0.3128], ["H", "2i", 0.4705, 0.8916, 0.0615], ["H", "2i", 0.5021, 0.2849, 0.2145], ["H", "2i", 0.4977, 0.4804, 0.404], ["Fe", "2i", 0.1692, 0.805, 0.2167], ["C", "2i", 0.0163, 0.2546, 0.3246], ["C", "2i", 0.0439, 0.1136, 0.2574], ["C", "2i", 0.0766, 0.3065, 0.4484], ["C", "2i", 0.1604, 0.2157, 0.5015], ["C", "2i", 0.1819, 0.076, 0.4285], ["C", "2i", 0.2664, 0.9699, 0.4814], ["C", "2i", 0.2824, 0.5097, 0.1045], ["C", "2i", 0.3469, 0.7234, 0.4237], ["C", "2i", 0.358, 0.6046, 0.3125], ["C", "2i", 0.3608, 0.389, 0.1034], ["C", "2i", 0.4429, 0.0385, 0.8504], ["C", "2i", 0.4397, 0.4882, 0.3181], ["C", "2i", 0.4419, 0.3791, 0.2116], ["O", "2i", 0.3233, 0.0125, 0.5906], ["O", "2i", 0.4019, 0.7146, 0.5238], ["O", "2i", 0.4488, 0.9928, 0.2317], ["Cl", "2i", 0.1094, 0.3995, 0.7882], ["Cl", "2i", 0.1231, 0.8299, 0.0272]], "relaxed_in": "r²SCAN+rVV10", "starting_structure": "a measured one from the Crystallography Open Database"}, "values": {"sites": {"N1": {"Vzz_1e21_V_per_m2": -6.24, "asymmetry": 0.14, "isotope": "14N", "quadrupole_coupling_size_MHz": 3.08, "highest_NQR_line_MHz": 2.42}, "N2": {"Vzz_1e21_V_per_m2": 5.07, "asymmetry": 0.56, "isotope": "14N", "quadrupole_coupling_size_MHz": 2.5, "highest_NQR_line_MHz": 2.23}, "N3": {"Vzz_1e21_V_per_m2": -6.13, "asymmetry": 0.1, "isotope": "14N", "quadrupole_coupling_size_MHz": 3.03, "highest_NQR_line_MHz": 2.34}, "H1": {"Vzz_1e21_V_per_m2": 2.73, "asymmetry": 0.07, "isotope": "2H", "quadrupole_coupling_size_MHz": 0.188, "highest_NQR_line_MHz": 0.144}, "H2": {"Vzz_1e21_V_per_m2": 2.76, "asymmetry": 0.05, "isotope": "2H", "quadrupole_coupling_size_MHz": 0.191, "highest_NQR_line_MHz": 0.146}, "H3": {"Vzz_1e21_V_per_m2": 2.91, "asymmetry": 0.04, "isotope": "2H", "quadrupole_coupling_size_MHz": 0.201, "highest_NQR_line_MHz": 0.153}, "H4": {"Vzz_1e21_V_per_m2": 2.8, "asymmetry": 0.03, "isotope": "2H", "quadrupole_coupling_size_MHz": 0.193, "highest_NQR_line_MHz": 0.146}, "H5": {"Vzz_1e21_V_per_m2": 2.69, "asymmetry": 0.07, "isotope": "2H", "quadrupole_coupling_size_MHz": 0.186, "highest_NQR_line_MHz": 0.143}, "H6": {"Vzz_1e21_V_per_m2": 2.89, "asymmetry": 0.05, "isotope": "2H", "quadrupole_coupling_size_MHz": 0.2, "highest_NQR_line_MHz": 0.153}, "H7": {"Vzz_1e21_V_per_m2": 2.69, "asymmetry": 0.09, "isotope": "2H", "quadrupole_coupling_size_MHz": 0.186, "highest_NQR_line_MHz": 0.143}, "H8": {"Vzz_1e21_V_per_m2": 2.7, "asymmetry": 0.08, "isotope": "2H", "quadrupole_coupling_size_MHz": 0.186, "highest_NQR_line_MHz": 0.144}, "H9": {"Vzz_1e21_V_per_m2": 3.21, "asymmetry": 0.17, "isotope": "2H", "quadrupole_coupling_size_MHz": 0.222, "highest_NQR_line_MHz": 0.176}, "H10": {"Vzz_1e21_V_per_m2": 2.76, "asymmetry": 0.08, "isotope": "2H", "quadrupole_coupling_size_MHz": 0.19, "highest_NQR_line_MHz": 0.146}, "H11": {"Vzz_1e21_V_per_m2": 2.83, "asymmetry": 0.05, "isotope": "2H", "quadrupole_coupling_size_MHz": 0.195, "highest_NQR_line_MHz": 0.149}, "H12": {"Vzz_1e21_V_per_m2": 2.82, "asymmetry": 0.03, "isotope": "2H", "quadrupole_coupling_size_MHz": 0.195, "highest_NQR_line_MHz": 0.147}, "Fe": {"Vzz_1e21_V_per_m2": -4.5, "asymmetry": 0.91}, "C1": {"Vzz_1e21_V_per_m2": 3.31, "asymmetry": 0.08}, "C2": {"Vzz_1e21_V_per_m2": 3.19, "asymmetry": 0.94}, "C3": {"Vzz_1e21_V_per_m2": 3.9, "asymmetry": 0.06}, "C4": {"Vzz_1e21_V_per_m2": 3.53, "asymmetry": 0.17}, "C5": {"Vzz_1e21_V_per_m2": 2.47, "asymmetry": 0.93}, "C6": {"Vzz_1e21_V_per_m2": 3.5, "asymmetry": 0.33}, "C7": {"Vzz_1e21_V_per_m2": 3.34, "asymmetry": 0.91}, "C8": {"Vzz_1e21_V_per_m2": 3.51, "asymmetry": 0.37}, "C9": {"Vzz_1e21_V_per_m2": -2.35, "asymmetry": 0.98}, "C10": {"Vzz_1e21_V_per_m2": 3.26, "asymmetry": 0.08}, "C11": {"Vzz_1e21_V_per_m2": 4.45, "asymmetry": 0.08}, "C12": {"Vzz_1e21_V_per_m2": 3.46, "asymmetry": 0.18}, "C13": {"Vzz_1e21_V_per_m2": 4.22, "asymmetry": 0.07}, "O1": {"Vzz_1e21_V_per_m2": -15.2, "asymmetry": 0.16, "isotope": "17O", "quadrupole_coupling_size_MHz": 9.4, "highest_NQR_line_MHz": 2.81}, "O2": {"Vzz_1e21_V_per_m2": -16.0, "asymmetry": 0.01, "isotope": "17O", "quadrupole_coupling_size_MHz": 9.93, "highest_NQR_line_MHz": 2.98}, "O3": {"Vzz_1e21_V_per_m2": -15.8, "asymmetry": 0.82, "isotope": "17O", "quadrupole_coupling_size_MHz": 9.8, "highest_NQR_line_MHz": 2.67}, "Cl1": {"Vzz_1e21_V_per_m2": 8.39, "asymmetry": 0.19, "Vzz_axis": "towards a neighbouring Fe", "isotope": "35Cl", "quadrupole_coupling_size_MHz": 16.6, "highest_NQR_line_MHz": 8.34}, "Cl2": {"Vzz_1e21_V_per_m2": 7.62, "asymmetry": 0.53, "Vzz_axis": "towards a neighbouring Fe", "isotope": "35Cl", "quadrupole_coupling_size_MHz": 15.1, "highest_NQR_line_MHz": 7.87}}}, "ground_state": {"method": "r²SCAN+rVV10", "program": "dft", "energy_above_hull_meV_per_atom": 240, "magnetic_order": "antiferromagnetic"}, "notes_on_the_results": {"notes": ["By Löwdin's projections, Cl1's p orbital along the axis of Vzz holds 1.78 electrons, and the two across it 1.91 each on average; Cl2's p orbital along the axis of Vzz holds 1.79 electrons, and the two across it 1.90 each on average. These counts move charge from anions to cations, so they compare only between sites with like neighbours, and to about 0.03 electron. In our tests an imbalance of under 0.2 electron followed the gradient poorly.", "Where the asymmetry is near 1, Vzz's sign and axis say little."]}, "run_times": {"this_property": ["r²SCAN+rVV10 single point with electric field gradients (68 atoms, 60 k-points, spin-polarised): 3.1 min on 16 vCPUs (AMD EPYC).", "r²SCAN+rVV10 single point (68 atoms, 60 k-points, spin-polarised): 3.3 min on 16 vCPUs (AMD EPYC).", "Together these used 1.7 vCPU-hours."]}}